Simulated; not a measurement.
{"formula": "MgGa", "space_group": "C2/m", "property": "orbital make-up of the electronic states", "method": {"name": "r²SCAN, with Löwdin's projections of the states", "program": "our DFT code", "known_error": "In our tests on 61 crystals, our DFT code and VASP agreed within 0.05 eV on a centre and 1 point on a share nine times in ten, but another choice of orbitals often changes a share by 10 to 60% of itself, and typically moves a centre by 0.1 eV, or by 0.3 for an early metal's d and 0.7 for a metal's p."}, "notes": ["Our DFT code projects the states on free atoms' orbitals, made orthogonal by Löwdin's method, and our own script averages over energy, so counts and shares are approximate.", "A shell's centre is the mean energy of the middle 80% of its filled states, over all its element's atoms, and its marks are the means around their 10% and 90% points. Its count includes its share of the bonds, so a formally empty shell has one too.", "Energies are from the Fermi level, and states are counted down to −17 eV. A shell may have gaps between its marks, so its centre is a mean and needn't be a level. Weight in a distant band can pull a mark far out, and the centre too.", "Densities of states are of both spins, and are converged to about 5%, except beside narrow peaks and in dips. Those at the Fermi level are averaged over about 0.1 eV, so beside a steep edge they take in its tail.", "The rest of the states lies in shells that aren't named, such as most elements' outer s, or in no orbital, as between the atoms. Most metals' empty p shells aren't projected on, so their neighbours' counts and shares take in part of that weight."], "caution": "The crystal's structure or ground state is in some doubt; see the notes after the results.", "values": {"filled_shells": {"Ga 4s": {"electrons_per_atom": 1.5, "centre_eV": -5.99, "lower_mark_eV": -9.3, "upper_mark_eV": -1.5}, "Ga 4p": {"electrons_per_atom": 2.8, "centre_eV": -3.17, "lower_mark_eV": -7.3, "upper_mark_eV": -0.6}}, "states_at_the_fermi_level_per_eV_per_atom": 0.32, "mean_states_per_eV_per_atom_in_ranges_from_the_fermi_level": {"−1.5 to 0 eV": 0.34, "−0.3 to 0 eV": 0.34, "0 to 0.3 eV": 0.33, "0 to 1.5 eV": 0.36}, "shares_at_the_fermi_level_percent": {"Ga 4p": 65, "Ga 4s": 15, "the rest": 20}, "states_at_the_fermi_level_per_eV_per_atom_of_its_element": {"Ga 4s": 0.094, "Ga 4p": 0.42}}, "structure": {"cell": {"a": 19.797, "b": 3.082, "c": 4.931, "beta": 93.71}, "sites": [["Mg", "4i", 0.07, 0, 0.3544], ["Mg", "4i", 0.1786, 0, 0.8844], ["Ga", "4i", 0.3036, 0, 0.6184], ["Ga", "4i", 0.4482, 0, 0.1566]], "relaxed_in": "r²SCAN", "starting_structure": "a calculated one from the Alexandria database"}, "ground_state": {"method": "r²SCAN", "program": "our DFT code", "energy_above_hull_meV_per_atom": 53, "magnetic_order": "none"}, "notes_on_the_results": {"notes": ["Within 1.5 eV of the Fermi level the density of states, per eV and atom and averaged over about 0.1 eV, is highest (0.38) at +0.55 eV. Within 1.5 eV of the Fermi level it is lowest (0.31) at the upper end of that range.", "The remaining notes are on the crystal's structure and ground state.", "The crystal lies 53 meV per atom above another structure of this formula, one built by analogy with a form of CaGa, in space group Cmcm.", "Another structure of this formula, one from the Materials Project in space group I4_1/a, lies 45 meV per atom below the crystal."]}, "run_times": {"this_property": ["Our DFT code, r²SCAN single point with density of states (8 atoms, 1,008 k-points, 6,776-point k-mesh for the density of states): 97 s on 16 vCPUs (Intel Xeon)."]}}